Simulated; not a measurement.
{"formula": "Cs5AsS4Cl2", "space_group": "Amm2", "property": "effective masses", "method": {"name": "r²SCAN+rVV10 without spin–orbit coupling or phonons, as the bare bands' conductivity masses, averaged over each edge's carriers at 300 K", "program": "The DFT code and BoltzTraP2 26.3.1", "known_error": "We have no test on bands as narrow as its holes', whose masses depend strongly on the functional, and whose real carriers often hop as small polarons, while in our tests the electrons' masses of 12 semiconductors were 8% off HSE06's."}, "notes": ["A carrier's mass is the harmonic mean over directions.", "The distance to the next band is the least at one k-point, among the states within 0.1 eV of the edge.", "Values are capped at 50 mₑ. A heavier mass is only rough, and the interpolation's noise can make it far too light.", "Coordinates of k are in the reciprocal axes of the conventional cell.", "The remaining notes are on the crystal's structure and ground state.", "The gap in r²SCAN+rVV10 is typically 20 to 30% too narrow, by our tests."], "structure": {"cell": {"a": 10.252, "b": 11.155, "c": 8.099}, "sites": [["Cs", "2a", 0, 0, 0], ["Cs", "8f", 0.2628, 0.186, 0.4926], ["As", "2b", 0.5, 0, 0.9637], ["S", "4c", 0.3258, 0, 0.1183], ["S", "4e", 0.5, 0.1556, 0.803], ["Cl", "4d", 0, 0.2434, 0.7434]], "relaxed_in": "r²SCAN+rVV10", "starting_structure": "a calculated one, made by putting other elements into a structure from the Materials Project or the Crystallography Open Database and relaxing it with the learned potential PET-OMat"}, "values": {"electron_mass_mₑ": 1.6, "electron_masses_by_direction_mₑ": {"along b": 0.99, "along c": 1.1, "along a": "over 50"}, "electron_density_of_states_mass_mₑ": 2.3, "effective_density_of_conduction_states_at_300_K_per_cm3": 8.6e+19, "conduction_bottom_at": "zone-boundary point k = (0, 1, 0)", "distance_to_the_next_conduction_band_eV": 1.47, "hole_mass_mₑ": 4.8, "hole_masses_by_direction_mₑ": {"along a": 2.0, "along b": 12, "along c": 24}, "hole_density_of_states_mass_mₑ": 13, "effective_density_of_valence_states_at_300_K_per_cm3": 1.2e+21, "valence_top_at": "zone-boundary point k = (0, 1, 0)", "distance_to_the_next_valence_band_eV": 0.0}, "ground_state": {"method": "r²SCAN+rVV10", "program": "dft", "energy_above_hull_meV_per_atom": 80, "magnetic_order": "none"}, "notes_on_the_results": {"notes": ["Electrons, whose edge lies at the zone-boundary point k = (0, 1, 0): 0.99 mₑ along b, 1.11 along c and 200 along a, with a harmonic mean of 1.56. Their density-of-states mass, with all bands and valleys, is 2.27 mₑ. At the edge's own wavevector, the next band lies 1.99 eV higher. Among the states within 0.1 eV of the edge, that vertical distance falls to about 1.47 eV."]}, "run_times": {"this_property": ["r²SCAN+rVV10 single point with band energies, 5 runs (12 atoms, 24 k-points): from 10 s (bands at 27 k-points) to 41 s (bands at 320 k-points) on 16 vCPUs (AMD EPYC), summing to 2.2 min.", "BoltzTraP2, band interpolation and Boltzmann transport (12 atoms, 5 bands, 404 irreducible k-points): 3 s on 4 vCPUs (AMD EPYC).", "Together these used 35 vCPU-minutes."]}}